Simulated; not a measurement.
{"title": "The binding of Al–H pairs in Rh", "host": {"structure": "face-centred cubic", "space_group": "Fm-3m (225)", "sites_in_the_supercell": 108, "its_shortest_side_Å": 11.4}, "method": "Plane-wave PAW DFT in VASP 6.6.1, at 0 K and with no zero-point energy, in one periodic supercell of the ideal crystal. The learned potential PET-MAD proposed starts, and r²SCAN relaxed them. PBEsol and RPBE are single points on those structures, scaled to each one's own volume, and might themselves prefer others. All three share r²SCAN's corrections for a denser k-mesh and for elastic images. Relaxations were at a fixed lattice, at 420 eV on a 2×2×2 shifted mesh. The pairs' began shaken, and any symmetry that they nearly ended with was then made exact. The guests' values are from final single points at 500 eV, on a 4×4×4 shifted mesh, with Gaussian smearing of 0.2 eV extrapolated to none. The denser mesh is 6×6×6 shifted, with r²SCAN's density held, so VASP warns of its stress and forces, which aren't used. The potential relaxed 33 placings of the pair, and r²SCAN 4 of those: the nearest few, and the potential's lowest. So a lower form, or a bound one further apart, can have been missed. Of the forms that the potential's lowest led to, 1 lay over 0.12 eV above r²SCAN's lowest at the relaxations' settings, and went no further. Sites are compared without the correction for images, with a replaced atom going to the bulk. No run with a guest had spin.", "definitions": "A binding energy is the total energy of the two lone guests' cells, less that of the pair's cell and the perfect one, so it's positive where they attract. It's corrected for each cell's elastic energy with its periodic images, by point dipoles in an anisotropic continuum, from r²SCAN's stresses and stiffness in all three methods. Each guest is on the site that r²SCAN found lowest for it alone, of those listed as tried, and may shift in a pair. Only the lowest place of each sort is given, and another, such as a second kind of void, can lie within 0.03 eV. The host lacks only the atoms that the guests replace. No further vacancy, antisite or third guest takes part, and nothing precipitates, though any of those may lie far lower. Spins are collinear, with no spin–orbit coupling. A relaxation volume is that by which the free crystal would swell, and a moment is that in the atom's own sphere. A guest's neighbours are the host's atoms up to 0.35 Å beyond its nearest. A lone guest's offset of under 0.1 Å from its site may only be left from a shaken start.", "lab_check": "Pairs of a substitutional and an interstitial guest missed our mark against measurements. For O with Ti, V and Ta in Nb, r²SCAN binds too weakly by 0.19, 0.14 and 0.24 eV (27, 25 and 80%), so its mean error is 37% of their mean binding, where the mark was 30%. The signs and the order are right. Those measurements (Lauf and Altstetter, Acta Metall. 27, 1979) rest on a model of trapping in alloys of a few per cent. No other host, and no interstitial but O, was checked.", "known_errors": "The cell's size is probably the largest error. Going from 108 to 256 atoms moved r²SCAN's binding energy of the closest pair by 0.004 eV (2%) for Al–Al in Cu and 0.005 (10%) for Cu–Cu in Al, but by 0.08 (48%) for Ti–O in Al, whose greatest fell by 0.06 (60%). So one of under about 0.1 eV may be the cell's, even where the methods agree. Relaxing at the coarser settings can leave 0.02 eV, which is 20% of a weak binding of 0.1 eV. In five cases, denser meshes moved r²SCAN's by up to 0.024 eV (at most 14% of a case's largest), and the other two methods', with the shared correction, by up to 0.04 (at most 42%). In two, a higher cutoff with harder datasets moved them by up to 0.008 eV (5%). Those tests moved a lone guest's relaxation volume by up to 1.3 Å³ (20%). A harder search with the same potential, from another seed, found no lower pair in 6 of 6 cases. All these tests were in Al or Cu, but for one of the self-consistent mesh in Mo. Halving the smearing moves a binding energy by 0.005 eV on average (5% of a weak one), and by up to 0.025. No second code has repeated these values.", "host's_volume_per_atom_Å³": {"r²SCAN": 13.77, "PBEsol": 13.5, "RPBE": 14.31}, "lone_guests_in_r²SCAN": {"Al": {"site": "in place of Rh", "neighbours_Å": "12 Rh at 2.68", "off_its_site_Å": 0.0, "Bader_charge": 2.07, "relaxation_volume_Å³": -0.2, "principal_elastic_dipoles_eV": [-0.4, -0.4, -0.4]}, "H": {"site": "between the sites", "other_sites_tried_eV_above_it": {"off-centre in a vacancy of Rh": 1.32}, "neighbours_Å": "6 Rh at 1.94", "Bader_charge": -0.08, "relaxation_volume_Å³": 2.5, "principal_elastic_dipoles_eV": [4.4, 4.4, 4.4]}}, "pairs": [{"distance_Å": 2.12, "binding_energy_eV": {"r²SCAN": -0.119, "PBEsol": -0.115, "RPBE": -0.114}, "of_which_the_corrections_eV": {"for_images": 0.0, "to_the_densest_mesh": 0.003}, "r²SCAN": {"shared_neighbours": 4, "change_in_relaxation_volume_Å³": 0.0, "host's_largest_move_Å": 0.06, "Al": {"neighbours_Å": "4 Rh at 2.64, 4 Rh at 2.69, 4 Rh at 2.75", "off_its_site_Å": 0.07, "Bader_charge": 2.08}, "H": {"neighbours_Å": "1 Rh at 1.82, 4 Rh at 1.93", "Bader_charge": -0.14}}}, {"distance_Å": 3.3, "binding_energy_eV": {"r²SCAN": 0.051, "PBEsol": 0.052, "RPBE": 0.049}, "of_which_the_corrections_eV": {"for_images": 0.0, "to_the_densest_mesh": 0.004}, "r²SCAN": {"shared_neighbours": 3, "change_in_relaxation_volume_Å³": -0.1, "host's_largest_move_Å": 0.04, "Al": {"neighbours_Å": "12 Rh at 2.68", "off_its_site_Å": 0.01, "Bader_charge": 2.06}, "H": {"neighbours_Å": "6 Rh at 1.94", "Bader_charge": -0.08}}}, {"distance_Å": 4.25, "binding_energy_eV": {"r²SCAN": 0.017, "PBEsol": 0.013, "RPBE": 0.014}, "of_which_the_corrections_eV": {"for_images": 0.0, "to_the_densest_mesh": 0.002}, "r²SCAN": {"shared_neighbours": 1, "change_in_relaxation_volume_Å³": -0.1, "host's_largest_move_Å": 0.05, "Al": {"neighbours_Å": "1 Rh at 2.65, 1 Rh at 2.67, 10 Rh at 2.68", "off_its_site_Å": 0.0, "Bader_charge": 2.07}, "H": {"neighbours_Å": "3 Rh at 1.94, 2 Rh at 1.95, 1 Rh at 1.96", "Bader_charge": -0.08}}}], "greatest_binding_energy_of_these_eV": {"r²SCAN": 0.051, "PBEsol": 0.052, "RPBE": 0.049}, "the_methods'_agreement": {"the_closest_form": "repels in r²SCAN, PBEsol and RPBE", "each_method's_lowest_form": "attracts in r²SCAN, PBEsol and RPBE", "methods_that_prefer_another_form_than_r²SCAN's_by_over_0.02_eV": "none"}, "pairing_constant": {"about": "The number of pairs over the product of the lone guests' numbers, all three counted per host atom, in a dilute solution at equilibrium. It's summed over the listed forms that bind, each by its number of orientations, and has no vibrational or magnetic entropy, so it's good only to an order of magnitude at best. It's less sure where a lone guest rattles on its site, as F does in Cu, whose 24 orientations could as well count as one. The guests may not move fast enough to reach it.", "log10_at_100_°C": {"r²SCAN": 1.9, "PBEsol": 1.9, "RPBE": 1.9}, "log10_at_400_°C": {"r²SCAN": 1.7, "PBEsol": 1.7, "RPBE": 1.7}}, "atoms_near_r²SCAN's_lowest_pair_Å": "Al 0.00 0.00 0.00; H -1.91 -1.91 1.91; Rh -1.91 -3.85 1.91; Rh -3.85 -1.91 1.91; Rh -1.91 -1.91 3.85; Rh -1.90 0.03 1.90; Rh -1.90 -1.90 -0.03; Rh 0.03 -1.90 1.90; Rh 1.89 1.89 0.00; Rh 0.00 1.89 -1.89; Rh 1.89 0.00 -1.89; Rh -1.90 1.90 0.00; Rh 0.00 1.90 1.90; Rh 1.90 0.00 1.90; Rh -1.90 0.00 -1.90; Rh 1.90 -1.90 0.00; Rh 0.00 -1.90 -1.90; Rh -3.82 -3.82 3.82; Rh -3.81 0.01 -0.01; Rh 0.01 0.01 3.81; Rh 0.01 -3.81 -0.01; Rh -3.83 0.01 3.83; Rh -3.83 -3.83 -0.01; Rh 0.01 -3.83 3.83", "run_times": ["a reference's energy against its size, by r²SCAN in VASP (1 atoms): 79 s on 32 vCPUs (AMD EPYC).", "a reference's energy against its size, by PBEsol in VASP (1 atoms): 105 s on 32 vCPUs (AMD EPYC).", "a reference's energy against its size, by RPBE in VASP (1 atoms): 43 s on 32 vCPUs (AMD EPYC).", "a relaxation by r²SCAN at the quick settings, in VASP, 11 runs (108 to 109 atoms): 1,960 to 3,126 s each on 32 vCPUs (AMD EPYC, Intel Xeon).", "the strained host, for its stiffness, by r²SCAN in VASP, 6 runs (1 atoms): 308 to 544 s each on 32 vCPUs (AMD EPYC, Intel Xeon).", "tests of the perfect cell for a distortion and a moment, by r²SCAN in VASP (108 atoms): 8,045 s on 32 vCPUs (AMD EPYC).", "a single point by r²SCAN at the final settings, and on a denser mesh with its density held, in VASP, 8 runs (108 to 109 atoms): 2,532 to 16,594 s each on 32 vCPUs (AMD EPYC, Intel Xeon).", "a search with the learned potential PET-MAD, 6 runs: 49 to 176 s each on 8 vCPUs (AMD EPYC, Intel Xeon).", "a single point by PBEsol at the final settings, in VASP, 6 runs (108 to 109 atoms): 488 to 2,147 s each on 32 vCPUs (AMD EPYC, Intel Xeon).", "a single point by RPBE at the final settings, in VASP, 6 runs (108 to 109 atoms): 607 to 3,547 s each on 32 vCPUs (AMD EPYC, Intel Xeon)."]}